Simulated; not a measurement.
{"formula": "SrC2", "space_group": "C2/c", "property": "quasiparticle band gap", "method": {"name": "G₀W₀ from r²SCAN, without phonons or spin–orbit coupling, but for the values that name the coupling", "program": "dft", "known_error": "In our tests on 44 semiconductors without heavy atoms, none an oxide, G₀W₀ from r²SCAN missed the measured band gap by 0.15 eV on average, and was more often too wide."}, "notes": ["For the gap with spin–orbit coupling, each band edge is moved as the coupling moves it in r²SCAN.", "Excitons absorb light below this gap: by some tens of meV in a covalent semiconductor, by up to several tenths of an eV in an oxide, and by 1 to 4 eV where molecular ions or separate groups, such as NO₂⁻ or VO₄³⁻, hold them.", "The DFT code gives the quasiparticle levels, and our own scripts extrapolate them in plane waves and k-points and interpolate them onto a denser mesh of k-points.", "Coordinates of k are in the reciprocal axes of the conventional cell."], "values": {"band_gap_eV": 4.61, "gap_type": "indirect", "valence_top_at": "near k = (0, 0.44, 0)", "conduction_bottom_at": "zone-boundary point k = (1, 0, 0)", "least_direct_gap_eV": 4.98, "least_direct_gap_at": "zone-boundary point k = (1, 0, 0)", "numerical_error_eV": 0.07, "quasiparticle_weight_at_valence_top": 0.77, "quasiparticle_weight_at_conduction_bottom": 0.83, "gap_between_the_same_states_in_r²SCAN_eV": 2.53, "gap_between_the_same_states_with_bare_exchange_eV": 10.5, "band_gap_with_spin_orbit_eV": 4.61, "least_direct_gap_with_spin_orbit_eV": 4.98}, "structure": {"cell": {"a": 7.04, "b": 4.457, "c": 7.718, "beta": 107.35}, "sites": [["Sr", "4e", 0, 0.1796, 0.25], ["C", "8f", 0.2221, 0.3543, 0.9439]], "relaxed_in": "r²SCAN", "starting_structure": "a calculated one from the Materials Project"}, "ground_state": {"method": "r²SCAN", "program": "dft", "energy_above_hull_meV_per_atom": 7, "band_gap_eV": 2.53, "magnetic_order": "none"}, "notes_on_the_results": {"notes": ["On 64 k-points, with the screening and the empty bands cut off at 100 eV, G₀W₀'s gap is an unconverged 4.25 eV. Extrapolating the mesh, from 24 and 64 points, changes that by 0.00 eV. Extrapolating the basis, by runs with harder PAW files and cutoffs of up to 260 eV on a coarser mesh, and by a remainder that is fitted to higher cutoffs in small cells, changes it by +0.37 eV. The numerical error is about ±0.07 eV, mostly from the basis.", "Spin–orbit coupling changes r²SCAN's gap by under 0.02 eV."]}, "run_times": {"this_property": ["G₀W₀@r²SCAN quasiparticle energies with their ground state, 6 runs (6 atoms): from 9 s (4 k-points, 280 bands, 100 eV screening cutoff) to 37 s (64 k-points, 280 bands, 100 eV screening cutoff) on 4 vCPUs (AMD EPYC), summing to 1.8 min.", "r²SCAN single point with band energies, 2 runs (6 atoms, 72 k-points): 6 s (bands at 1 k-point) and 7 s (bands at 24 k-points) on 4 vCPUs (AMD EPYC).", "r²SCAN+SOC single point with band energies (6 atoms, 72 k-points, with a search for the band edges over many further k-points): 5 s on 16 vCPUs (AMD EPYC).", "Together these used 9.4 vCPU-minutes."]}}